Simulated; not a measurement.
{"formula": "C11H9CdN7O4", "space_group": "P-1", "property": "electric field gradients and quadrupole couplings", "method": {"name": "r²SCAN+rVV10", "program": "dft", "known_error": "In our tests on 74 crystals, 83 quadrupole couplings of various elements lay typically 10% from the measured ones, and within 25% four times in five, though small ones can be far off."}, "notes": ["The gradients are for atoms at rest. Vzz is the tensor's principal value of largest size. A coupling is the size of eQVzz/h, for the isotope's tabulated quadrupole moment Q (Stone, IAEA, INDC(NDS)-0833, 2021). A site's number counts its element's sites in the structure's order.", "Our tests had no ²H, and no ¹⁴N in a molecule. Where water or a CH₃, NH₃ or NH₄ group turns, a measured coupling is an average, and can be far smaller.", "The remaining notes are on the crystal's structure and ground state.", "In a crystal of molecules, the gap in r²SCAN+rVV10 was typically 35 to 45% narrower than by G₀W₀ in our tests."], "caution": "Some of these results are doubtful; see the notes after them.", "structure": {"cell": {"a": 7.613, "b": 9.521, "c": 10.593, "alpha": 111.08, "beta": 89.76, "gamma": 112.7}, "sites": [["Cd", "2i", 0.1389, 0.1993, 0.1548], ["C", "2i", 0.0637, 0.4191, 0.8427], ["C", "2i", 0.2043, 0.6915, 0.9355], ["C", "2i", 0.2312, 0.5486, 0.9199], ["C", "2i", 0.2431, 0.5955, 0.2546], ["C", "2i", 0.2617, 0.6712, 0.6129], ["C", "2i", 0.2657, 0.5206, 0.5875], ["C", "2i", 0.3437, 0.7662, 0.302], ["C", "2i", 0.3838, 0.2694, 0.6212], ["C", "2i", 0.4353, 0.788, 0.7006], ["C", "2i", 0.4662, 0.1682, 0.6362], ["C", "2i", 0.4989, 0.5627, 0.331], ["O", "2i", 0.0291, 0.1563, 0.3552], ["O", "2i", 0.1085, 0.9714, 0.2251], ["O", "2i", 0.1972, 0.0239, 0.961], ["O", "2i", 0.3219, 0.264, 0.9619], ["N", "2i", 0.0324, 0.6535, 0.8722], ["N", "2i", 0.05, 0.025, 0.3351], ["N", "2i", 0.0531, 0.514, 0.1849], ["N", "2i", 0.2991, 0.119, 0.9036], ["N", "2i", 0.3178, 0.4967, 0.2699], ["N", "2i", 0.4349, 0.5514, 0.6574], ["N", "2i", 0.4601, 0.2846, 0.273], ["H", "2i", 0.018, 0.2872, 0.8086], ["H", "2i", 0.1501, 0.6961, 0.5756], ["H", "2i", 0.1671, 0.3961, 0.524], ["H", "2i", 0.2345, 0.2186, 0.576], ["H", "2i", 0.3001, 0.82, 0.9886], ["H", "2i", 0.2778, 0.843, 0.2877], ["H", "2i", 0.3557, 0.5411, 0.9597], ["H", "2i", 0.3786, 0.0366, 0.6013], ["H", "2i", 0.4867, 0.9207, 0.7476]], "relaxed_in": "r²SCAN+rVV10", "starting_structure": "a measured one from the Crystallography Open Database"}, "values": {"sites": {"Cd": {"Vzz_1e21_V_per_m2": -5.02, "asymmetry": 0.7}, "C1": {"Vzz_1e21_V_per_m2": -3.13, "asymmetry": 0.03}, "C2": {"Vzz_1e21_V_per_m2": -2.44, "asymmetry": 0.96}, "C3": {"Vzz_1e21_V_per_m2": 1.93, "asymmetry": 0.5}, "C4": {"Vzz_1e21_V_per_m2": -2.39, "asymmetry": 0.13}, "C5": {"Vzz_1e21_V_per_m2": 1.79, "asymmetry": 0.44}, "C6": {"Vzz_1e21_V_per_m2": -2.86, "asymmetry": 0.12}, "C7": {"Vzz_1e21_V_per_m2": 2.1, "asymmetry": 0.47}, "C8": {"Vzz_1e21_V_per_m2": 2.17, "asymmetry": 0.44}, "C9": {"Vzz_1e21_V_per_m2": 2.19, "asymmetry": 0.99}, "C10": {"Vzz_1e21_V_per_m2": 3.92, "asymmetry": 0.02}, "C11": {"Vzz_1e21_V_per_m2": -2.4, "asymmetry": 0.09}, "O1": {"Vzz_1e21_V_per_m2": -16.8, "asymmetry": 0.78, "isotope": "17O", "quadrupole_coupling_size_MHz": 10.4, "highest_NQR_line_MHz": 2.86}, "O2": {"Vzz_1e21_V_per_m2": -17.9, "asymmetry": 0.6, "isotope": "17O", "quadrupole_coupling_size_MHz": 11.1, "highest_NQR_line_MHz": 3.13}, "O3": {"Vzz_1e21_V_per_m2": -16.1, "asymmetry": 0.93, "isotope": "17O", "quadrupole_coupling_size_MHz": 9.95, "highest_NQR_line_MHz": 2.66}, "O4": {"Vzz_1e21_V_per_m2": -19.2, "asymmetry": 0.42, "isotope": "17O", "quadrupole_coupling_size_MHz": 11.9, "highest_NQR_line_MHz": 3.45}, "N1": {"Vzz_1e21_V_per_m2": 8.3, "asymmetry": 0.65, "Vzz_axis": "at 57° to its shortest bond (to C)", "isotope": "14N", "quadrupole_coupling_size_MHz": 4.1, "highest_NQR_line_MHz": 3.74}, "N2": {"Vzz_1e21_V_per_m2": -12.1, "asymmetry": 0.32, "Vzz_axis": "at 55° to its shortest bond (to O)", "isotope": "14N", "quadrupole_coupling_size_MHz": 5.97, "highest_NQR_line_MHz": 4.96}, "N3": {"Vzz_1e21_V_per_m2": -6.79, "asymmetry": 0.55, "Vzz_axis": "at 90° to its shortest bond (to N)", "isotope": "14N", "quadrupole_coupling_size_MHz": 3.36, "highest_NQR_line_MHz": 2.98}, "N4": {"Vzz_1e21_V_per_m2": -12.1, "asymmetry": 0.32, "Vzz_axis": "at 53° to its shortest bond (to O)", "isotope": "14N", "quadrupole_coupling_size_MHz": 5.96, "highest_NQR_line_MHz": 4.94}, "N5": {"Vzz_1e21_V_per_m2": -7.31, "asymmetry": 0.28, "Vzz_axis": "at 59° to its shortest bond (to C)", "isotope": "14N", "quadrupole_coupling_size_MHz": 3.61, "highest_NQR_line_MHz": 2.96}, "N6": {"Vzz_1e21_V_per_m2": -6.69, "asymmetry": 0.52, "Vzz_axis": "at 89° to its shortest bond (to N)", "isotope": "14N", "quadrupole_coupling_size_MHz": 3.3, "highest_NQR_line_MHz": 2.91}, "N7": {"Vzz_1e21_V_per_m2": 8.26, "asymmetry": 0.84, "Vzz_axis": "at 57° to its shortest bond (to C)", "isotope": "14N", "quadrupole_coupling_size_MHz": 4.08, "highest_NQR_line_MHz": 3.92}, "H1": {"Vzz_1e21_V_per_m2": 2.74, "asymmetry": 0.09, "isotope": "2H", "quadrupole_coupling_size_MHz": 0.189, "highest_NQR_line_MHz": 0.146}, "H2": {"Vzz_1e21_V_per_m2": 2.97, "asymmetry": 0.06, "isotope": "2H", "quadrupole_coupling_size_MHz": 0.205, "highest_NQR_line_MHz": 0.157}, "H3": {"Vzz_1e21_V_per_m2": 2.78, "asymmetry": 0.1, "isotope": "2H", "quadrupole_coupling_size_MHz": 0.192, "highest_NQR_line_MHz": 0.149}, "H4": {"Vzz_1e21_V_per_m2": 2.84, "asymmetry": 0.08, "isotope": "2H", "quadrupole_coupling_size_MHz": 0.196, "highest_NQR_line_MHz": 0.151}, "H5": {"Vzz_1e21_V_per_m2": 2.92, "asymmetry": 0.05, "isotope": "2H", "quadrupole_coupling_size_MHz": 0.202, "highest_NQR_line_MHz": 0.154}, "H6": {"Vzz_1e21_V_per_m2": 2.75, "asymmetry": 0.09, "isotope": "2H", "quadrupole_coupling_size_MHz": 0.19, "highest_NQR_line_MHz": 0.147}, "H7": {"Vzz_1e21_V_per_m2": 2.94, "asymmetry": 0.04, "isotope": "2H", "quadrupole_coupling_size_MHz": 0.203, "highest_NQR_line_MHz": 0.154}, "H8": {"Vzz_1e21_V_per_m2": 2.84, "asymmetry": 0.05, "isotope": "2H", "quadrupole_coupling_size_MHz": 0.196, "highest_NQR_line_MHz": 0.15}, "H9": {"Vzz_1e21_V_per_m2": 2.92, "asymmetry": 0.06, "isotope": "2H", "quadrupole_coupling_size_MHz": 0.201, "highest_NQR_line_MHz": 0.154}}}, "ground_state": {"method": "r²SCAN+rVV10", "program": "dft", "energy_above_hull_meV_per_atom": 406, "magnetic_order": "none"}, "notes_on_the_results": {"notes": ["By Löwdin's projections, N1's p orbital along the axis of Vzz holds 1.00 electrons, and the two across it 1.43 each on average; N2's p orbital along the axis of Vzz holds 1.39 electrons, and the two across it 0.91 each on average; N4's p orbital along the axis of Vzz holds 1.38 electrons, and the two across it 0.91 each on average. These counts move charge from anions to cations, so they compare only between sites with like neighbours, and to about 0.03 electron. In our tests such counts followed large changes of a gradient, but not always those of about 10%.", "Where the asymmetry is near 1, Vzz's sign and axis say little.", "The remaining notes are on the crystal's structure and ground state.", "Its volume ends 6% smaller than in the measured structure from which it began. The calculation leaves out thermal and zero-point expansion."]}, "run_times": {"this_property": ["r²SCAN+rVV10 single point with electric field gradients (64 atoms, 64 k-points): 50 s on 16 vCPUs (Intel Xeon).", "r²SCAN+rVV10 single point (64 atoms, 64 k-points): 96 s on 16 vCPUs (Intel Xeon).", "Together these used 39 vCPU-minutes."]}}